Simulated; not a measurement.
{"formula": "Sc4Ni2RuIn", "space_group": "R-3m", "property": "Mössbauer parameters", "of": {"nucleus": "99Ru"}, "method": {"name": "r²SCAN", "program": "dft", "known_error": "In our tests its isomer shifts missed 11 measured ones by 0.06 mm/s on average, of a range of 1.9."}, "notes": ["The parameters are for atoms at rest. Velocities are for the γ ray of 89.4 keV. The coupling is eQVzz, for the excited level's tabulated quadrupole moment Q of +231 mb (Stone, IAEA, INDC(NDS)-0833, 2021).", "The hyperfine field rests on the calculated magnetic order, leaves out its orbital and dipolar parts, which can be as large, and isn't given as a value. In our tests on two oxides, with parallel spins, it was 0.9 and 2.9 times the measured one.", "The isomer shift is against Ru metal, from the density at the nucleus by a straight line that is fitted to the measured shifts of 11 sites. Four of those are complex ions, which we calculated in salts of our own choice. We haven't compared this nucleus's calculated couplings with measured ones.", "Spin–orbit coupling is left out, which can move the gradients at and beside In. In our tests it moved some heavy elements' by next to nothing, and Bi's in Bi₂Se₃ by over half.", "The gradients are those of the magnetic state, whose order, uneven filling of the orbitals or slight distortion can give a site a gradient or an asymmetry that the structure's symmetry forbids."], "caution": "The crystal's structure or ground state is in some doubt; see the notes after the results.", "values": {"sites": {"Ru": {"isomer_shift_mm_per_s": 0.11, "quadrupole_coupling_mm_per_s": 0.34, "Vzz_1e21_V_per_m2": 4.4, "asymmetry": 0, "Vzz_axis": "along c (towards a neighbouring Sc)", "contact_hyperfine_field_T": null}}}, "structure": {"cell": {"a": 4.615, "c": 22.898}, "sites": [["Sc", "6c", 0, 0, 0.1154], ["Sc", "6c", 0, 0, 0.3688], ["Ni", "6c", 0, 0, 0.251], ["Ru", "3a", 0, 0, 0], ["In", "3b", 0, 0, 0.5]], "relaxed_in": "r²SCAN", "starting_structure": "a calculated one from the Alexandria database"}, "ground_state": {"method": "r²SCAN", "program": "dft", "energy_above_hull_meV_per_atom": 72, "magnetic_order": "ferromagnetic", "kind_of_order_is_decided_in_this_method": false}, "notes_on_the_results": {"notes": ["At Ru the calculation gives a contact hyperfine field of +29.8 T, counted as positive along the crystal's net spin moment.", "By Löwdin's projections, Ru's d orbitals hold 7.63 electrons, and dxy + dx²−y² − (dxz + dyz)/2 − dz² is +0.06, with z along the axis of Vzz. These counts move charge from anions to cations, so they compare only between sites with like neighbours, and to about 0.03 electron. A positive imbalance makes Vzz more positive, but uneven p orbitals, which aren't counted, often outweigh it.", "The remaining notes are on the crystal's structure and ground state.", "The magnetic order is undecided, since the lowest states are too close to rank with confidence. DFT often gives a metal weak moments that the real one lacks, so this one's may not be real."]}, "run_times": {"this_property": ["r²SCAN single point with electric field gradients, 2 runs (8 atoms, spin-polarised): 62 s (1,372 k-points) and 85 s (2,916 k-points) on 16 vCPUs (Intel Xeon).", "r²SCAN single point (8 atoms, 784 k-points, spin-polarised): 38 s on 16 vCPUs (Intel Xeon).", "Together these used 49 vCPU-minutes."]}}